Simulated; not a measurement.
{"formula": "SrCaPbCl6", "space_group": "P4_2nm", "property": "refractive index and optical absorption", "method": {"name": "r²SCAN+rVV10 by independent particles, moved to HSE06's gap, without excitons, local fields, phonons or spin–orbit coupling", "program": "dft", "known_error": "In our tests on 54 crystals with direct gaps over 1.2 eV, it missed the refractive index measured below the gap by 3% on average, while Abbe numbers were about a quarter too high, and absorption near the edge was often only half the measured."}, "notes": ["If p, d or f levels of Pb form a band edge, spin–orbit coupling mixes them, which can shrink the spread between polarisations.", "The onsets share the error of HSE06's gap. In our tests on ten halides of Tl or Pb, HSE06 without spin–orbit coupling missed the measured gap by 0.3 eV on average, either way.", "In our tests on five halides of Tl or Pb, HSE06's gap with the coupling was 0.4 to 1.0 eV narrower than the measured one.", "The remaining notes are on the crystal's structure and ground state.", "Without spin–orbit coupling, the gap in r²SCAN+rVV10 of a halide of Tl or Pb is typically about 10% too narrow.", "With spin–orbit coupling a gap in r²SCAN+rVV10 is usually too narrow, so it needn't be nearer the real one than the gap without."], "caution": "Some of these results are doubtful; see the notes after them.", "structure": {"cell": {"a": 6.573, "c": 13.019}, "sites": [["Sr", "2a", 0, 0, 0], ["Ca", "2a", 0, 0, 0.3337], ["Pb", "2a", 0, 0, 0.6672], ["Cl", "4c", 0.1917, 0.1917, 0.1744], ["Cl", "4c", 0.1922, 0.1922, 0.4924], ["Cl", "4c", 0.2054, 0.2054, 0.8339]], "relaxed_in": "r²SCAN+rVV10", "starting_structure": "a calculated one from the Alexandria database"}, "values": {"refractive_index_at_long_wavelengths": 1.76, "electronic_permittivity": 3.09, "refractive_index_at_589_nm": 1.79, "refractive_index_at_589_nm_by_polarisation": {"across c": 1.78, "along c": 1.82}, "birefringence_at_long_wavelengths": 0.042, "birefringence_at_589_nm": 0.044, "abbe_number": 30, "onset_of_direct_absorption_at_1_per_μm_eV": 5.56, "onset_above_band_gap_eV": 0.0, "onset_of_direct_absorption_at_10_per_μm_eV": 5.57, "direct_absorption_at_589_nm_per_μm": 0, "efficiency_of_an_ideal_solar_cell_0.5_μm_thick_by_direct_absorption_percent": 0.0}, "ground_state": {"method": "r²SCAN+rVV10", "program": "dft", "energy_above_hull_meV_per_atom": 61, "magnetic_order": "none"}, "notes_on_the_results": {"notes": ["Every transition is moved up by 0.61 eV, which makes the least direct gap 5.56 eV, as in HSE06. That is also its band gap.", "The transition across r²SCAN+rVV10's least direct gap, at R, is allowed: its Kane energy 2|p|²/m is 1.84 eV, as a mean over polarisations (2.7 across c and 0.02 along c). Several states lie at each end, and the Kane energy is summed over those at one end.", "Some polarisation reaches 1 per μm at 5.56 eV, and at 5.66 eV all of them do, a spread of 0.10 eV. By axis, it is first reached at 5.56 eV across c and 5.66 eV along c.", "Up to 13 eV, the mean ε₂, smoothed by 0.1 eV, has 5 peaks, of which the lowest in energy and the most prominent are 3.5 at 5.8 eV, 4.5 at 7.1 eV, 3.3 at 8.1 eV and 3.4 at 12.1 eV.", "Spin–orbit coupling, which is left out, narrows the least direct gap by 0.93 eV, and may move the onsets by as much."]}, "run_times": {"this_property": ["HSE06 single point with band energies (18 atoms, 8 k-points, bands at 6 k-points): 36 s on 16 vCPUs (Intel Xeon).", "r²SCAN+rVV10 single point with independent-particle optics (18 atoms, 36 k-points, 18-point k-mesh for the optics, 194 bands, k·p interpolation between the k-points): 2.0 min on 4 vCPUs (Intel Xeon).", "r²SCAN+rVV10 single point with independent-particle optics (18 atoms, 36 k-points, 1 k-point for the optics, 74 empty bands): 65 s on 4 vCPUs (Intel Xeon).", "Together these used 22 vCPU-minutes."]}}